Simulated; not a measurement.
{"formula": "Ni3Mo2O8(SeO3)", "space_group": "P-1", "property": "dielectric response", "method": {"name": "r²SCAN+U (U = 2.4 eV on Ni and 2.7 eV on Mo) finite displacements for the vibrations and the Born charges, by forces and Berry phases, and HSE06 perturbation theory for the electronic permittivity, at 0 K, in its magnetic order", "program": "dft", "known_error": "In our tests of this method on magnetic insulators in which HSE06 gave a value, most of them with a U, the electronic permittivity was typically 5% from the measured one (12 crystals, whose mean errors reached 10%), and the static one typically 7% (15, many measured at room temperature, whose mean errors reached 21%)."}, "notes": ["Perturbation theory here doesn't take r²SCAN with spin, so the electronic permittivity is HSE06's, on the same structure.", "The indices and the reflectance, at normal incidence, hold well below the gap and above the vibrations, and the polarisability is by Clausius and Mossotti's relation. A single permittivity is a mean over directions, and the single index and the reflectance follow from the mean electronic permittivity. The principal indices are listed lowest first, and the birefringence is their spread.", "Tensors have x along a and y in the plane of a and b, and a Born tensor is that of the atom at its site's listed position, with a row for each direction of the field. An element's sites are numbered in the structure's order.", "The listed frequencies are harmonic, at Γ and transverse, with each degenerate set given once. Stability away from Γ wasn't calculated.", "The remaining notes are on the crystal's structure and ground state.", "In our tests on oxides of divalent Mn or Ni, the gap in r²SCAN with a U was mostly too narrow, by up to 1.8 eV.", "r²SCAN+U can choose the wrong magnetic order, or give one to a crystal that really has none."], "caution": "The crystal's structure or ground state is in some doubt; see the notes after the results.", "structure": {"cell": {"a": 6.47, "b": 6.474, "c": 9.998, "alpha": 74.05, "beta": 86.36, "gamma": 84.83}, "sites": [["Ni", "2i", 0.037, 0.3052, 0.1268], ["Ni", "2i", 0.2281, 0.6858, 0.6135], ["Ni", "2i", 0.3317, 0.322, 0.8699], ["Mo", "2i", 0.1126, 0.711, 0.2331], ["Mo", "2i", 0.2146, 0.2842, 0.4993], ["Se", "2i", 0.4679, 0.8559, 0.8196], ["O", "2i", 0.0108, 0.3621, 0.9124], ["O", "2i", 0.066, 0.9871, 0.1908], ["O", "2i", 0.086, 0.3432, 0.3248], ["O", "2i", 0.1248, 0.6506, 0.4343], ["O", "2i", 0.203, 0.0079, 0.557], ["O", "2i", 0.2177, 0.3515, 0.6736], ["O", "2i", 0.2837, 0.6668, 0.816], ["O", "2i", 0.3317, 0.9944, 0.9163], ["O", "2i", 0.3543, 0.3084, 0.0713], ["O", "2i", 0.3736, 0.6702, 0.1951], ["O", "2i", 0.4706, 0.3191, 0.4436]], "relaxed_in": "r²SCAN+U (U = 2.4 eV on Ni and 2.7 eV on Mo)", "starting_structure": "a measured one from the Crystallography Open Database"}, "values": {"static_permittivity": 9.27, "electronic_permittivity": 4.33, "ionic_permittivity": 4.94, "refractive_index": 2.08, "principal_refractive_indices": [2.026, 2.077, 2.137], "birefringence": 0.112, "reflectance_below_the_gap": 0.123, "electronic_polarisability_Å3_per_formula_unit": 25.2, "static_permittivity_tensor": [[9.0, 0.11, 1.31], [0.11, 8.73, 0.68], [1.31, 0.68, 10.1]], "electronic_permittivity_tensor": [[4.37, 0.02, 0.2], [0.02, 4.32, 0.11], [0.2, 0.11, 4.29]], "born_charges_e": [{"site": "Ni1", "mean": 2.66, "tensor": [[2.57, -0.1, 0.01], [-0.1, 2.61, 0.13], [0.05, 0.36, 2.79]]}, {"site": "Ni2", "mean": 2.34, "tensor": [[2.59, 0.38, 0.18], [0.37, 2.53, 0.14], [0.26, 0.23, 1.91]]}, {"site": "Ni3", "mean": 2.49, "tensor": [[2.43, 0, 0.2], [-0.08, 2.52, -0.2], [0.37, 0.1, 2.51]]}, {"site": "Mo1", "mean": 5.18, "tensor": [[4.87, -0.16, 0.44], [-0.23, 4.79, 0.29], [-0.01, -0.06, 5.87]]}, {"site": "Mo2", "mean": 5.02, "tensor": [[4.91, -0.05, 0.48], [-0.04, 4.9, 0.35], [-0.22, -0.23, 5.26]]}, {"site": "Se", "mean": 2.7, "tensor": [[3.07, -0.09, 0.6], [0.04, 3.06, 0.53], [1.06, 0.27, 1.98]]}, {"site": "O1", "mean": -2.38, "tensor": [[-2.11, -0.54, -1.08], [-0.41, -1.98, -0.82], [-1.01, -1.0, -3.05]]}, {"site": "O2", "mean": -1.58, "tensor": [[-0.72, 0.2, -0.03], [0.21, -3.09, 0.55], [-0.03, 0.68, -0.91]]}, {"site": "O3", "mean": -2.22, "tensor": [[-1.95, -0.03, -1.11], [-0.23, -1.73, -0.01], [-0.71, 0.13, -2.99]]}, {"site": "O4", "mean": -2.18, "tensor": [[-1.65, 0.25, -0.21], [0.25, -1.68, -0.15], [0.14, 0.13, -3.23]]}, {"site": "O5", "mean": -1.61, "tensor": [[-0.71, -0.13, -0.04], [-0.27, -3.18, 0.78], [0.03, 0.64, -0.96]]}, {"site": "O6", "mean": -2.18, "tensor": [[-1.76, -0.25, -0.12], [-0.05, -1.89, -0.97], [0.11, -0.69, -2.88]]}, {"site": "O7", "mean": -1.95, "tensor": [[-2.26, -0.73, 0], [-0.84, -2.24, 0.04], [-0.65, -0.6, -1.35]]}, {"site": "O8", "mean": -1.38, "tensor": [[-0.98, 0.18, 0.27], [0.65, -2.09, -0.7], [0.01, -0.04, -1.06]]}, {"site": "O9", "mean": -1.75, "tensor": [[-2.1, 0.71, -0.85], [0.25, -1.06, 0.2], [-0.58, 0.17, -2.09]]}, {"site": "O10", "mean": -1.55, "tensor": [[-3.01, 0.45, 0.5], [0.42, -0.78, -0.08], [0.54, -0.1, -0.85]]}, {"site": "O11", "mean": -1.61, "tensor": [[-3.2, -0.08, 0.74], [0.06, -0.69, -0.09], [0.64, 0, -0.93]]}], "infrared_active_frequencies_cm-1": [95, 103, 120, 140, 153, 159, 190, 194, 197, 201, 211, 217, 224, 234, 237, 255, 263, 268, 274, 277, 286, 309, 326, 330, 338, 340, 359, 372, 380, 392, 405, 408, 419, 427, 444, 452, 513, 559, 631, 663, 668, 705, 748, 857, 935, 936, 949, 977], "permittivity_that_each_adds": [0.01, 0.04, 0.01, 0.02, 0.02, 0.02, 0.02, 0.14, 0.34, 0.06, 0.09, 0.1, 0.08, 0.03, 0.02, 0.08, 0.19, 0.1, 0.03, 0.06, 0.15, 0.15, 0.01, 0.23, 0.09, 0.24, 0.17, 0.1, 0.24, 0.08, 0.04, 0.08, 0.0, 0.17, 0.1, 0.08, 0.13, 0.85, 0.11, 0.03, 0.03, 0.04, 0.05, 0.03, 0.09, 0.1, 0.06, 0.05], "other_optical_frequencies_cm-1": [83, 91, 102, 114, 136, 137, 156, 157, 159, 167, 185, 189, 194, 209, 216, 220, 235, 243, 246, 265, 273, 281, 286, 301, 304, 308, 315, 344, 369, 371, 387, 391, 394, 405, 419, 426, 439, 448, 502, 515, 588, 606, 656, 679, 710, 748, 860, 901, 938, 964, 984], "highest_polar_longitudinal_frequency_cm-1": 1011}, "ground_state": {"method": "r²SCAN+U", "program": "dft", "energy_above_hull_meV_per_atom": 0, "magnetic_order": "ferromagnetic", "kind_of_order_is_decided_in_this_method": false}, "notes_on_the_results": {"notes": ["Of the 4.94 that the ions add to the mean permittivity, 0.85 comes from the vibration at 559 cm⁻¹ (kinetic energy 80% O and 10% Mo). The lowest vibration that adds 0.1 or more is at 194 cm⁻¹ (67% O and 27% Ni), and adds 0.14. The polar vibrations' mean frequency, weighted by what each adds and taken over inverse squares, is 317 cm⁻¹. That leaves out those under 159 cm⁻¹, which together add only 0.10.", "The lowest optical vibration's kinetic energy is 30% Ni, 29% Mo, 24% O and 17% Se, and the highest one's 92% O.", "The structure's symmetry forbids piezoelectricity.", "For comparison, the crystal was relaxed again and calculated wholly in PBEsol, with a U of 4.38 eV on Mo and 6.2 eV on Ni. Its volume there is the same. Its gap on the k-mesh is then 2.54 eV. That gives a mean electronic permittivity of 4.76 and a static one of 9.93, with the lowest vibration at 81 cm⁻¹. That relaxation, and any run in PBEsol with phonons or Berry phases, count in this record's times, but not in its values.", "The remaining notes are on the crystal's structure and ground state.", "The magnetic order is undecided, since the lowest states are too close to rank with confidence.", "The gap depends on the order: in r²SCAN+U and on the same k-points, another state, with opposed spins and no net moment, has a gap that is 0.14 eV wider."]}, "run_times": {"this_property": ["r²SCAN+U finite-difference Γ-point phonons with their ground state (34 atoms, 36 k-points, spin-polarised): 35 min on 16 vCPUs (AMD EPYC).", "r²SCAN+U single point with Berry-phase polarisation, 103 runs (34 atoms, 75 k-points, spin-polarised): 36 s to 3.1 min each on 16 vCPUs, summing to 2.3 h.", "HSE06 single point (34 atoms, 12 k-points, spin-polarised): 80 s on 16 vCPUs (AMD EPYC).", "HSE06 DFPT permittivity and Born charges with their ground state (34 atoms, 12 k-points, further k-points of its own for the field's response, spin-polarised): 11 min on 32 vCPUs (AMD EPYC).", "PBEsol+U single point, 2 runs (34 atoms, spin-polarised): 15 s (24 k-points) and 45 s (108 k-points) on 16 vCPUs (AMD EPYC).", "PBEsol+U relaxation (34 atoms, 24 k-points, spin-polarised, 6 steps): 17 s on 16 vCPUs (AMD EPYC).", "PBEsol+U single point with band energies, 3 runs (34 atoms, 108 k-points, spin-polarised): from 40 s (bands at 15 k-points) to 81 s (bands at 108 k-points) on 16 vCPUs (AMD EPYC), summing to 3.3 min.", "PBEsol+U DFPT Γ-point phonons, permittivity and Born charges with their ground state (34 atoms, 36 k-points, further k-points of its own for the field's response, spin-polarised): 9.4 min on 16 vCPUs (AMD EPYC).", "Together these used 56 vCPU-hours."]}}